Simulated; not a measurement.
{"formula": "La3YNi8", "space_group": "R3m", "property": "Bader charges", "method": {"name": "r²SCAN, with Bader's analysis of the density", "program": "our DFT code", "known_error": "In our tests on over 100 crystals, our DFT code's and VASP's mean charges of an element differed by 0.01 e in the median, and by about 0.3 e at most, in perchlorates, where our DFT code's match a calculation with all the electrons."}, "notes": ["A Bader charge is not an oxidation state: in a salt it's usually smaller, and in an alloy it also counts how the atoms share the space.", "Our own script averages the atoms' charges, and gives any maximum of the density on a bond between two like atoms of a non-metal or metalloid to those atoms.", "Electrons between the atoms, as in an electride, count as an atom's unless the density has a maximum there."], "structure": {"cell": {"a": 5.135, "c": 25.187}, "sites": [["La", "3a", 0, 0, 0], ["La", "3a", 0, 0, 0.1253], ["La", "3a", 0, 0, 0.5005], ["Y", "3a", 0, 0, 0.6249], ["Ni", "3a", 0, 0, 0.3121], ["Ni", "3a", 0, 0, 0.8128], ["Ni", "9b", 0.1662, 0.8338, 0.8977], ["Ni", "9b", 0.1681, 0.8319, 0.3944]], "relaxed_in": "r²SCAN", "starting_structure": "a calculated one from the Alexandria database"}, "values": {"mean_charges_e": {"La": 1.11, "Y": 1.51, "Ni": -0.6}, "mean_basin_volumes_Å3": {"La": 19.5, "Y": 14.5, "Ni": 14.9}}, "ground_state": {"method": "r²SCAN", "program": "our DFT code", "energy_above_hull_meV_per_atom": 26, "magnetic_order": "none"}, "run_times": {"this_property": ["Our DFT code, r²SCAN single point with Bader charges (12 atoms, 500 k-points): 59 s on 4 vCPUs (AMD EPYC)."]}}